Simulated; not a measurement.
{"series": "Core levels of the products of the adsorption of the compounds M(NMe2)4 on amorphous SiO₂ with 4.1 OH per nm²", "what_changes": "the central atom M", "about": "These values are gathered from the members' own records, and the series may have further members that aren't given here. A pair of members is compared in the methods that have both. The methods disagree on it if two put it in opposite orders, each by more than any stated margin, and it's otherwise too close to tell if one is within that margin. Signs are counted likewise. A percentage is null where the mean size is within the margin. Agreement between methods doesn't show that they're right.", "quantities": [{"quantity": "shift of the named atom's line from the free molecule's, in eV", "methods_and_checks": ["Plane-wave PAW DFT in VASP 6.6.1, as the difference of total energies with and without a core hole, corrected on a surface for the hole's periodic images. Each functional takes the same structure, which r²SCAN+rVV10 in our DFT code relaxed, mostly from a learned potential's proposal. Each element's binding energies are tied to one measured line, so the functionals' agreement on their size shows little, and it's their changes between members that test them. The runs have a frozen core, and on our test molecules r²SCAN's 2p shifts of Al, Si, P and S were on average 6 to 7% larger than all-electron PySCF's, by up to 0.6 eV, and some metals' were off by as large a share or more. A small shift whose initial- and final-state parts nearly cancel can be off by a larger one. A member with unlike atoms of an element gives the sort that its note names. Unless the quantity names an element, that atom can be of another element from one member to the next, as the one that binds comes first. Outside metals each face has its own zero, its vacuum level, so a change of binding energy between faces includes that of their potentials, and spectra wouldn't show it as it stands. Members can differ in their site and coverage, and their own records have the known errors."], "members": [{"member": "Zr(NMe2)4", "note": "3d5/2 of Zr in C8H26N4Zr, bonded to 4 N, and to 2 O of the surface; counted from free Zr(NMe2)4's Zr bonded to 4 N; its sort is unchecked against measurements", "r²SCAN": 1.34, "HSE06": 1.35, "PBEsol": 1.28}, {"member": "Mo(NMe2)4", "note": "3d5/2 of Mo in C8H25MoN4, bonded to 4 N, and to 2 O of the surface; counted from free Mo(NMe2)4's Mo bonded to 4 N; its sort is unchecked against measurements", "r²SCAN": 0.34, "HSE06": 0.35, "PBEsol": 0.27}, {"member": "Sn(NMe2)4", "note": "3d5/2 of Sn in C8H25N4Sn, bonded to 4 N, and to O of the surface; counted from free Sn(NMe2)4's Sn bonded to 4 N; its sort is unchecked against measurements", "r²SCAN": 0.62, "HSE06": 0.67, "PBEsol": 0.52}], "agreement": {"margin": 0.1, "all methods": {"on_each_member's_sign": {"agree": 3, "disagree": 0}, "on_each_pair's_order": {"agree": 3, "disagree": 0}}, "HSE06 against r²SCAN": {"on_each_member's_sign": {"agree": 3, "disagree": 0}, "on_each_pair's_order": {"agree": 3, "disagree": 0}, "mean_difference": 0.0233, "mean_absolute_difference_as_percent_of_the_mean_size": 3.0, "mean_absolute_difference_in_changes_between_members_as_percent_of_their_mean_size": 4.0}, "PBEsol against r²SCAN": {"on_each_member's_sign": {"agree": 3, "disagree": 0}, "on_each_pair's_order": {"agree": 3, "disagree": 0}, "mean_difference": -0.0767, "mean_absolute_difference_as_percent_of_the_mean_size": 10.0, "mean_absolute_difference_in_changes_between_members_as_percent_of_their_mean_size": 4.0}}}, {"quantity": "N 1s binding energy from the clean face's vacuum level, in eV", "methods_and_checks": ["Plane-wave PAW DFT in VASP 6.6.1, as the difference of total energies with and without a core hole, corrected on a surface for the hole's periodic images. Each functional takes the same structure, which r²SCAN+rVV10 in our DFT code relaxed, mostly from a learned potential's proposal. Each element's binding energies are tied to one measured line, so the functionals' agreement on their size shows little, and it's their changes between members that test them. The runs have a frozen core, and on our test molecules r²SCAN's 2p shifts of Al, Si, P and S were on average 6 to 7% larger than all-electron PySCF's, by up to 0.6 eV, and some metals' were off by as large a share or more. A small shift whose initial- and final-state parts nearly cancel can be off by a larger one. A member with unlike atoms of an element gives the sort that its note names. Unless the quantity names an element, that atom can be of another element from one member to the next, as the one that binds comes first. Outside metals each face has its own zero, its vacuum level, so a change of binding energy between faces includes that of their potentials, and spectra wouldn't show it as it stands. Members can differ in their site and coverage, and their own records have the known errors."], "members": [{"member": "Zr(NMe2)4", "note": "1s of N in C8H26N4Zr, bonded to H, 2 C and Zr; its sort is unchecked against measurements", "r²SCAN": 405.37, "HSE06": 405.47, "PBEsol": 405.38}, {"member": "Mo(NMe2)4", "note": "1s of N in C8H25MoN4, bonded to H, 2 C and Mo; its sort is unchecked against measurements", "r²SCAN": 404.91, "HSE06": 404.99, "PBEsol": 404.94}, {"member": "Sn(NMe2)4", "note": "1s of N in C8H25N4Sn, bonded to 2 C and Sn; the mean of 2 at 403.22 and 1 at 404.37 in r²SCAN; its sort is unchecked against measurements", "r²SCAN": 403.6, "HSE06": 403.68, "PBEsol": 403.73}], "agreement": {"margin": 0.1, "all methods": {"on_each_member's_sign": {"agree": 3, "disagree": 0}, "on_each_pair's_order": {"agree": 3, "disagree": 0}}, "HSE06 against r²SCAN": {"on_each_member's_sign": {"agree": 3, "disagree": 0}, "on_each_pair's_order": {"agree": 3, "disagree": 0}, "mean_difference": 0.0867, "mean_absolute_difference_as_percent_of_the_mean_size": 0.0, "mean_absolute_difference_in_changes_between_members_as_percent_of_their_mean_size": 1.1}, "PBEsol against r²SCAN": {"on_each_member's_sign": {"agree": 3, "disagree": 0}, "on_each_pair's_order": {"agree": 3, "disagree": 0}, "mean_difference": 0.0567, "mean_absolute_difference_as_percent_of_the_mean_size": 0.0, "mean_absolute_difference_in_changes_between_members_as_percent_of_their_mean_size": 6.8}}}, {"quantity": "C 1s binding energy from the clean face's vacuum level, in eV", "methods_and_checks": ["Plane-wave PAW DFT in VASP 6.6.1, as the difference of total energies with and without a core hole, corrected on a surface for the hole's periodic images. Each functional takes the same structure, which r²SCAN+rVV10 in our DFT code relaxed, mostly from a learned potential's proposal. Each element's binding energies are tied to one measured line, so the functionals' agreement on their size shows little, and it's their changes between members that test them. The runs have a frozen core, and on our test molecules r²SCAN's 2p shifts of Al, Si, P and S were on average 6 to 7% larger than all-electron PySCF's, by up to 0.6 eV, and some metals' were off by as large a share or more. A small shift whose initial- and final-state parts nearly cancel can be off by a larger one. A member with unlike atoms of an element gives the sort that its note names. Unless the quantity names an element, that atom can be of another element from one member to the next, as the one that binds comes first. Outside metals each face has its own zero, its vacuum level, so a change of binding energy between faces includes that of their potentials, and spectra wouldn't show it as it stands. Members can differ in their site and coverage, and their own records have the known errors."], "members": [{"member": "Zr(NMe2)4", "note": "1s of C in C8H26N4Zr, bonded to 3 H and N; its sort is unchecked against measurements", "r²SCAN": 291.38, "HSE06": 291.4, "PBEsol": 291.34}, {"member": "Mo(NMe2)4", "note": "1s of C in C8H25MoN4, bonded to 3 H and N; its sort is unchecked against measurements", "r²SCAN": 290.32, "HSE06": 290.34, "PBEsol": 290.28}, {"member": "Sn(NMe2)4", "note": "1s of C in C8H25N4Sn, bonded to 3 H and N; its sort is unchecked against measurements", "r²SCAN": 291.23, "HSE06": 291.27, "PBEsol": 291.18}], "agreement": {"margin": 0.1, "all methods": {"on_each_member's_sign": {"agree": 3, "disagree": 0}, "on_each_pair's_order": {"agree": 3, "disagree": 0}}, "HSE06 against r²SCAN": {"on_each_member's_sign": {"agree": 3, "disagree": 0}, "on_each_pair's_order": {"agree": 3, "disagree": 0}, "mean_difference": 0.0267, "mean_absolute_difference_as_percent_of_the_mean_size": 0.0, "mean_absolute_difference_in_changes_between_members_as_percent_of_their_mean_size": 1.9}, "PBEsol against r²SCAN": {"on_each_member's_sign": {"agree": 3, "disagree": 0}, "on_each_pair's_order": {"agree": 3, "disagree": 0}, "mean_difference": -0.0433, "mean_absolute_difference_as_percent_of_the_mean_size": 0.0, "mean_absolute_difference_in_changes_between_members_as_percent_of_their_mean_size": 0.9}}}, {"quantity": "shift from the substrate's own line, of a surface atom that the species has changed, in eV", "methods_and_checks": ["Plane-wave PAW DFT in VASP 6.6.1, as the difference of total energies with and without a core hole, corrected on a surface for the hole's periodic images. Each functional takes the same structure, which r²SCAN+rVV10 in our DFT code relaxed, mostly from a learned potential's proposal. Each element's binding energies are tied to one measured line, so the functionals' agreement on their size shows little, and it's their changes between members that test them. The runs have a frozen core, and on our test molecules r²SCAN's 2p shifts of Al, Si, P and S were on average 6 to 7% larger than all-electron PySCF's, by up to 0.6 eV, and some metals' were off by as large a share or more. A small shift whose initial- and final-state parts nearly cancel can be off by a larger one. A member with unlike atoms of an element gives the sort that its note names. Unless the quantity names an element, that atom can be of another element from one member to the next, as the one that binds comes first. Outside metals each face has its own zero, its vacuum level, so a change of binding energy between faces includes that of their potentials, and spectra wouldn't show it as it stands. Members can differ in their site and coverage, and their own records have the known errors."], "members": [{"member": "Zr(NMe2)4", "note": "1s of surface O bonded to Si, and to Zr of the species; its sort is unchecked against measurements", "r²SCAN": -2.17, "HSE06": -2.17, "PBEsol": -2.03}, {"member": "Mo(NMe2)4", "note": "1s of surface O bonded to Si, and to Mo of the species; its sort is unchecked against measurements", "r²SCAN": -2.21, "HSE06": -2.19, "PBEsol": -2.07}, {"member": "Sn(NMe2)4", "note": "1s of surface O bonded to Si, and to Sn of the species; its sort is unchecked against measurements", "r²SCAN": -1.83, "HSE06": -1.8, "PBEsol": -1.76}], "agreement": {"margin": 0.1, "all methods": {"on_each_member's_sign": {"agree": 3, "disagree": 0}, "on_each_pair's_order": {"agree": 2, "disagree": 0, "too_close_to_tell": 1}}, "HSE06 against r²SCAN": {"on_each_member's_sign": {"agree": 3, "disagree": 0}, "on_each_pair's_order": {"agree": 2, "disagree": 0, "too_close_to_tell": 1}, "mean_difference": 0.0167, "mean_absolute_difference_as_percent_of_the_mean_size": 0.8, "mean_absolute_difference_in_changes_between_members_as_percent_of_their_mean_size": 7.9}, "PBEsol against r²SCAN": {"on_each_member's_sign": {"agree": 3, "disagree": 0}, "on_each_pair's_order": {"agree": 2, "disagree": 0, "too_close_to_tell": 1}, "mean_difference": 0.117, "mean_absolute_difference_as_percent_of_the_mean_size": 5.6, "mean_absolute_difference_in_changes_between_members_as_percent_of_their_mean_size": 18.4}}}]}